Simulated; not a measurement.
{"formula": "Mg4Se3S", "space_group": "Pmn2_1", "property": "surface energy and band edges", "of": {"face": "(1 0 0)", "terminations": ["Mg2SeS, with Mg2Se2 at 2.08 Å beneath it as cut", "Mg2Se2, with Mg2SeS at 2.08 Å beneath it as cut"]}, "method": {"name": "r²SCAN+rVV10 on a slab, with HSE06 for the band edges that are marked so", "program": "dft", "known_error": "In our tests on ten faces, ionisation energies were on average 0.4 eV off in HSE06 and 0.8 in r²SCAN, and up to 1.1 and 1.7 too low (MgO), and seven faces' affinities 0.3 and 0.4 eV off on average, and up to 0.9 and 1.2; the surface energy is untested."}, "notes": ["The cut breaks 6.2 Mg–Se (2.56 to 2.57 Å) and 2.1 Mg–S (2.45 Å) bonds per nm², for the two new faces together.", "The slab's two sides differ, so its energy and stress are their means, and any pair of numbers is in the order of the terminations.", "The slab is bare and stoichiometric. A learned potential (PET-OMat) chose its cut and starting positions, from which r²SCAN+rVV10 relaxed it, with its middle held. A reconstruction may have been missed.", "The remaining notes are on the crystal's structure and ground state.", "The gap in r²SCAN+rVV10 is typically 20 to 30% too narrow, by our tests."], "caution": "The crystal's structure or ground state is in some doubt; see the notes after the results.", "values": {"mean_surface_energy_J_per_m2": 0.63, "ionisation_energy_eV": [6.52, 6.68], "electron_affinity_eV": [3.03, 3.19], "ionisation_energy_hse06_eV": [6.84, 6.99], "electron_affinity_hse06_eV": [2.98, 3.13], "mean_tensile_surface_stress_averaged_over_directions_N_per_m": 0.2, "outer_atoms_move_out_from_slab_middle_A": [{"Mg": -0.37, "Se": 0.16, "S": 0.05}, {"Mg": -0.42, "Se": 0.17}]}, "structure": {"cell": {"a": 8.323, "b": 7.207, "c": 6.699}, "sites": [["Mg", "2a", 0, 0.1541, 0], ["Mg", "2a", 0, 0.8302, 0.4823], ["Mg", "4b", 0.2429, 0.6712, 0.0006], ["Se", "2a", 0, 0.163, 0.6161], ["Se", "4b", 0.2492, 0.3322, 0.1167], ["S", "2a", 0, 0.8316, 0.1162]], "relaxed_in": "r²SCAN+rVV10", "starting_structure": "a calculated one from the Alexandria database", "slab": {"atoms": 48, "thickness_A": 25.0, "surface_cell": {"a": 6.7, "b": 7.21, "gamma": 90.0}}}, "ground_state": {"method": "r²SCAN+rVV10", "program": "dft", "energy_above_hull_meV_per_atom": 29, "magnetic_order": "none"}, "notes_on_the_results": {"notes": ["The remaining notes are on the crystal's structure and ground state.", "Learned potentials relaxed some other structures of this formula and put them higher, and DFT didn't calculate them, so one may still be lower."]}, "run_times": {"this_property": ["The learned potential PET-OMat, first guess at the structure, which DFT may not use (16 atoms): 7 s on 4 vCPUs (Intel Xeon).", "The learned potential PET-OMat, screening and relaxations of candidate slabs, 3 runs (at most 128 atoms): from 46 s (1 face) to 4.5 min (13 faces) on 16 vCPUs, summing to 6.6 min.", "r²SCAN+rVV10 relaxation in a fixed cell, 10 runs (cell with vacuum): from 14 s (32 atoms, 6 k-points, 6 steps) to 1.9 min (48 atoms, 6 k-points, 4 steps) on 16 vCPUs, summing to 7.7 min.", "r²SCAN+rVV10 single point, 9 runs: from 27 s (16 atoms, 3×3×3 k-mesh) to 79 s (32 atoms, 9 k-points, cell with vacuum) on 4 vCPUs (Intel Xeon), summing to 6.7 min.", "r²SCAN+rVV10 single point, 10 runs (cell with vacuum): from 9 s (32 atoms, 9 k-points) to 51 s (48 atoms, 6 k-points) on 16 vCPUs, summing to 4.2 min.", "r²SCAN+rVV10 single point with band energies, 5 runs (48 atoms, cell with vacuum): from 32 s (9 k-points, bands at 16 k-points) to 1.8 min (6 k-points, bands at 14 k-points) on 16 vCPUs, summing to 6.9 min.", "r²SCAN+rVV10 single point with band energies (16 atoms, 3×3×3 k-mesh, bands at 1 k-point): 31 s on 4 vCPUs (Intel Xeon).", "HSE06 single point, 6 runs: from 28 s (16 atoms, 3×3×3 k-mesh) to 2.0 min (32 atoms, 4 k-points, cell with vacuum) on 16 vCPUs, summing to 5.9 min.", "Together these used 8.9 vCPU-hours.", "These runs were for 5 cuts of its faces together."]}}